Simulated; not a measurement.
{"formula": "Sr2PtO4", "space_group": "Cmce", "property": "band gap", "method": {"name": "HSE06, without phonons or spin–orbit coupling, but for the values that name the coupling", "program": "dft", "known_error": "We have no test on such crystals, and in our tests on nine compounds of Pd, Pt or Ir without moments, none an oxide, fluoride or chloride, HSE06 missed the measured gap by 0.3 eV on average, either way."}, "notes": ["The change that spin–orbit coupling makes to the gap is from HSE06 made self-consistent with it.", "Coordinates of k are in the reciprocal axes of the conventional cell."], "structure": {"cell": {"a": 5.467, "b": 12.668, "c": 5.694}, "sites": [["Sr", "8f", 0, 0.1488, 0.4884], ["Pt", "4a", 0, 0, 0], ["O", "8e", 0.25, 0.4664, 0.25], ["O", "8f", 0, 0.1606, 0.0491]], "relaxed_in": "r²SCAN", "starting_structure": "a calculated one from the Open Quantum Materials Database"}, "values": {"band_gap_eV": 1.57, "gap_type": "indirect, but nearly direct", "valence_top_at": "Γ", "conduction_bottom_at": "zone-boundary point k = (0, 1, 0)", "least_direct_gap_eV": 1.59, "least_direct_gap_at": "Γ", "band_gap_with_spin_orbit_eV": 1.55, "gap_type_with_spin_orbit": "direct, or nearly so", "least_direct_gap_with_spin_orbit_eV": 1.55}, "ground_state": {"method": "r²SCAN", "program": "dft", "energy_above_hull_meV_per_atom": 27, "band_gap_eV": 0.48, "band_gap_with_spin_orbit_eV": 0.48, "magnetic_order": "none"}, "run_times": {"this_property": ["HSE06 single point with band energies, 2 runs (14 atoms, bands at 2 k-points): 12 s (3×3×3 k-mesh) and 25 s (90 k-points) on 16 vCPUs (AMD EPYC).", "HSE06+SOC single point with band energies (14 atoms, 3×3×3 k-mesh, bands at 2 k-points): 86 s on 16 vCPUs (AMD EPYC).", "Together these used 33 vCPU-minutes."]}}